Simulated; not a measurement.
{"formula": "Ir2Cu3", "space_group": "R-3m", "property": "Bader charges", "method": {"name": "r²SCAN, with Bader's analysis of the density", "program": "our DFT code", "known_error": "In our tests on over 100 crystals, our DFT code's and VASP's mean charges of an element differed by 0.01 e in the median, and by about 0.3 e at most, in perchlorates, where our DFT code's match a calculation with all the electrons."}, "notes": ["Sites are numbered by element in the order of the structure's list, and are given only where an element's atoms differ by 0.05 e or more.", "A Bader charge is not an oxidation state: in a salt it's usually smaller, and in an alloy it also counts how the atoms share the space.", "Our own script averages the atoms' charges, and gives any maximum of the density on a bond between two like atoms of a non-metal or metalloid to those atoms.", "Electrons between the atoms, as in an electride, count as an atom's unless the density has a maximum there.", "The values leave out spin–orbit coupling."], "caution": "The crystal's structure or ground state is in some doubt; see the notes after the results.", "structure": {"cell": {"a": 2.655, "c": 31.573}, "sites": [["Ir", "6c", 0, 0, 0.401], ["Cu", "3a", 0, 0, 0], ["Cu", "6c", 0, 0, 0.198]], "relaxed_in": "r²SCAN", "starting_structure": "a calculated one from the Alexandria database"}, "values": {"mean_charges_e": {"Ir": -0.3, "Cu": 0.2}, "charges_of_unlike_sites_e": {"Cu1": 0.3, "Cu2": 0.15}, "mean_basin_volumes_Å3": {"Ir": 15.7, "Cu": 11.0}}, "ground_state": {"method": "r²SCAN", "program": "our DFT code", "energy_above_hull_meV_per_atom": 69, "magnetic_order": "antiferromagnetic", "kind_of_order_is_decided_in_this_method": false}, "notes_on_the_results": {"notes": ["The remaining notes are on the crystal's structure and ground state.", "The magnetic order is undecided, since the lowest states are too close to rank with confidence. DFT often gives a metal weak moments that the real one lacks, so this one's may not be real.", "Spin–orbit coupling takes the ground state's largest spin moment from 0.33 to 0.21 μB."]}, "run_times": {"this_property": ["Our DFT code, r²SCAN single point with Bader charges (10 atoms, 800 k-points, spin-polarised): 44 s on 16 vCPUs (Intel Xeon)."]}}